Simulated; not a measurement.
{"formula": "Y2RhZn16", "space_group": "R3m", "property": "electric field gradients and quadrupole couplings", "method": {"name": "r²SCAN", "program": "dft", "known_error": "In our tests on 74 crystals, 83 quadrupole couplings of various elements lay typically 10% from the measured ones, and within 25% four times in five, though small ones can be far off."}, "notes": ["The gradients are for atoms at rest. Vzz is the tensor's principal value of largest size. A coupling is the size of eQVzz/h, for the isotope's tabulated quadrupole moment Q (Stone, IAEA, INDC(NDS)-0833, 2021). A site's number counts its element's sites in the structure's order."], "caution": "Some of these results are doubtful; see the notes after them.", "values": {"sites": {"Y1": {"Vzz_1e21_V_per_m2": null}, "Y2": {"Vzz_1e21_V_per_m2": -2.51, "asymmetry": 0.0}, "Rh": {"Vzz_1e21_V_per_m2": null}, "Zn1": {"Vzz_1e21_V_per_m2": -4.04, "asymmetry": 0.0, "Vzz_axis": "along c (towards a neighbouring Rh)", "isotope": "67Zn", "quadrupole_coupling_size_MHz": 11.9, "highest_NQR_line_MHz": 3.57}, "Zn2": {"Vzz_1e21_V_per_m2": 2.05, "asymmetry": 0.76, "Vzz_axis": "at right angles to c", "isotope": "67Zn", "quadrupole_coupling_size_MHz": 6.05, "highest_NQR_line_MHz": 1.67}, "Zn3": {"Vzz_1e21_V_per_m2": -2.96, "asymmetry": 0.77, "Vzz_axis": "at 62° to its shortest bond (to Zn)", "isotope": "67Zn", "quadrupole_coupling_size_MHz": 8.74, "highest_NQR_line_MHz": 2.4}, "Zn4": {"Vzz_1e21_V_per_m2": 1.69, "asymmetry": 0.74, "Vzz_axis": "at 78° to its shortest bond (to Zn)", "isotope": "67Zn", "quadrupole_coupling_size_MHz": 4.99, "highest_NQR_line_MHz": 1.38}, "Zn5": {"Vzz_1e21_V_per_m2": 2.31, "asymmetry": 0.96, "Vzz_axis": "towards a neighbouring Zn", "isotope": "67Zn", "quadrupole_coupling_size_MHz": 6.83, "highest_NQR_line_MHz": 1.82}}}, "structure": {"cell": {"a": 8.854, "c": 12.934}, "sites": [["Y", "3a", 0, 0, 0], ["Y", "3a", 0, 0, 0.3306], ["Rh", "3a", 0, 0, 0.5622], ["Zn", "3a", 0, 0, 0.7623], ["Zn", "9b", 0.164, 0.836, 0.4932], ["Zn", "9b", 0.1653, 0.8347, 0.1461], ["Zn", "9b", 0.172, 0.828, 0.8426], ["Zn", "18c", 0.0446, 0.3775, 0.3257]], "relaxed_in": "r²SCAN", "starting_structure": "a calculated one from the Alexandria database"}, "ground_state": {"method": "r²SCAN", "program": "dft", "energy_above_hull_meV_per_atom": 11, "magnetic_order": "none"}, "notes_on_the_results": {"notes": ["In 10²¹ V/m², Vzz comes out as +0.16 (asymmetry 0.00) at Y1 and +0.45 (asymmetry 0.00) at Rh. That isn't given as a value, since it changes much with the k-points.", "At Y2, a coarser mesh of k-points may change the gradient by up to a quarter, or by 0.04 × 10²¹ V/m² where it is small.", "Where the asymmetry is near 1, Vzz's sign and axis say little."]}, "run_times": {"this_property": ["r²SCAN single point with electric field gradients, 2 runs (19 atoms): 28 s (400 k-points) and 46 s (704 k-points) on 16 vCPUs (AMD EPYC)."]}}